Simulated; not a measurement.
{"formula": "CuBr", "space_group": "F-43m", "property": "infrared spectrum", "method": {"name": "r²SCAN, from the harmonic vibrations at Γ and the Born charges", "program": "dft", "known_error": "In our tests of r²SCAN on 200 measured infrared and Raman lines of 41 crystals, half of the frequencies were within 1.6% and nine in ten within 7%, soft ones worst, but no intensity was compared with a measurement."}, "notes": ["By symmetry, the optical modes are T2, seen in both Raman and infrared spectra.", "The lines are at their harmonic, transverse frequencies. Stability away from Γ wasn't calculated. Intensities are areas, averaged over directions and for a mole of the formula as it's written. A relative one has the largest as 100. Only the main shares of the kinetic energy are given.", "The remaining notes are on the crystal's structure and ground state.", "Another structure of this formula, one from Alexandria in space group I4/m, lies 42 meV per atom below the crystal.", "A real form can lie above another if it is made at high pressure or temperature. DFT can also misrank two forms, as r²SCAN puts rutile above anatase, and hcp Co above bcc.", "r²SCAN binds monovalent Cu in halides too weakly against divalent Cu and the metal, by 0.3 to 0.5 eV for each Cu atom in our tests against measurement. So it makes the real CuCl, CuBr and CuI unstable, and halides with less Cu too stable.", "r²SCAN puts Cu's and Ag's filled d levels too high, so such a compound's gap is typically 1 to 2 eV too narrow, and can close."], "structure": {"cell": {"a": 5.655}, "sites": [["Cu", "4a", 0, 0, 0], ["Br", "4c", 0.25, 0.25, 0.25]], "relaxed_in": "r²SCAN", "starting_structure": "a measured one from the Crystallography Open Database"}, "values": {"infrared_active_lines": 1, "strongest_line_cm-1": 132, "its_intensity_km_per_mol": 103, "total_intensity_km_per_mol": 103, "highest_polar_longitudinal_frequency_cm-1": 158, "lines": [{"frequency_cm-1": 132, "symmetry": "T2", "relative_intensity": 100, "raman_active": true, "kinetic_energy": "Cu 56%, Br 44%"}]}, "measured": ["The measured highest Raman-active phonon that isn't an LO mode is 138 cm⁻¹, at 80 K, by Raman scattering, on a single crystal (Vardeny and Brafman, Physical Review B, 1980).", "A measured frequency includes anharmonicity, which a harmonic one leaves out, and a mode that the measurement doesn't see can lie higher.", "Measured: zone-centre LO phonon 165 cm⁻¹ (zincblende).", "Measured: zone-centre LO phonon 169 cm⁻¹."], "ground_state": {"method": "r²SCAN", "program": "dft", "energy_above_hull_meV_per_atom": 48, "magnetic_order": "none"}, "notes_on_the_results": {"notes": ["The Born charges, as means over directions and each element's atoms, are 1.11 for Cu and −1.11 for Br. A flat surface's strongest phonon polariton, at which the permittivity is −1, lies at 154 cm⁻¹."]}, "run_times": {"this_property": ["r²SCAN DFPT Γ-point phonons, permittivity and Born charges with their ground state (2 atoms, 8×8×8 k-mesh, 11×11×11 k-mesh for the density and further k-points of its own for the field's response): 11 s on 4 vCPUs (AMD EPYC 9R45)."]}}